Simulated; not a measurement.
{"formula": "PtCu4Ag", "space_group": "P-1", "property": "Bader charges", "method": {"name": "r²SCAN, with Bader's analysis of the density", "program": "our DFT code", "known_error": "In our tests on over 100 crystals, our DFT code's and VASP's mean charges of an element differed by 0.01 e in the median, and by about 0.3 e at most, in perchlorates, where our DFT code's match a calculation with all the electrons."}, "notes": ["A Bader charge is not an oxidation state: in a salt it's usually smaller, and in an alloy it also counts how the atoms share the space.", "Our own script averages the atoms' charges, and gives any maximum of the density on a bond between two like atoms of a non-metal or metalloid to those atoms.", "Electrons between the atoms, as in an electride, count as an atom's unless the density has a maximum there.", "The values leave out spin–orbit coupling."], "structure": {"cell": {"a": 5.118, "b": 5.284, "c": 6.347, "alpha": 87.81, "beta": 73.79, "gamma": 73.79}, "sites": [["Pt", "2i", 0.0488, 0.23, 0.1843], ["Cu", "2i", 0.0659, 0.7365, 0.187], ["Cu", "2i", 0.2665, 0.9293, 0.4652], ["Cu", "2i", 0.393, 0.4022, 0.8727], ["Cu", "2i", 0.3916, 0.914, 0.8593], ["Ag", "2i", 0.2883, 0.4131, 0.4702]], "relaxed_in": "r²SCAN", "starting_structure": "a calculated one from the Alexandria database"}, "values": {"mean_charges_e": {"Pt": -0.68, "Cu": 0.18, "Ag": -0.02}, "mean_basin_volumes_Å3": {"Pt": 18.1, "Cu": 11.5, "Ag": 15.1}}, "ground_state": {"method": "r²SCAN", "program": "our DFT code", "energy_above_hull_meV_per_atom": 87, "magnetic_order": "none"}, "run_times": {"this_property": ["Our DFT code, r²SCAN single point with Bader charges (12 atoms, 600 k-points): 40 s on 16 vCPUs (Intel Xeon)."]}}